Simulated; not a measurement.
{"series": "The residual resistivity of Ru (hcp) with In on sites of Ru", "what_changes": "their number", "about": "These values are gathered from the members' own records, and the series may have further members that aren't given here. A pair of members is compared in the methods that have both. The methods disagree on it if two put it in opposite orders, each by more than any stated margin, and it's otherwise too close to tell if one is within that margin. Signs are counted likewise. A percentage is null where the mean size is within the margin. Agreement between methods doesn't show that they're right.", "quantities": [{"quantity": "the residual resistivity, in µΩ·cm", "methods_and_checks": ["The Kubo–Greenwood formula on plane-wave DFT in VASP, with our own extrapolation from an added scattering rate η to none, in three random supercells of about 200 sites, with their atoms at rest after relaxations by a learned potential and then PBEsol. The cells' scatter leaves a value unsure by several per cent or more, in all the methods alike, so close members' order is unsure. We didn't calculate whether a crystal would hold so much disorder. We compared about 680 of our results with about 3 defects for each 100 sites, in PBEsol, with the dilute limit by another method and program, which they needn't match exactly. In hosts with ample carriers, about 530 defects with no spin gave a median of 0.99 times that limit, with four fifths between 0.78 and 1.22 times, and all between 0.3 and 2.5. Another 70 weak scatterers, whose limit is under 5 µΩ·cm, gave 0.8 to 2.3 times, and 34 that were run with spin 0.2 to 1.9. In semimetals and other hosts with few carriers, 46 gave 0.1 to 3.3 times. That leaves out the cases that we call unresolved and ten whose guests lay in another place, and no larger amount was compared. The functionals share these errors, so their spread is no bound on them. This method narrowly passed its lab check on crystals. r²SCAN (or PBEsol, for three with moments) was off by a factor of 1.32 on average, where our limit for passing is 1.35, against the measured residual resistivities of 21 crystals with 2 to 26% of vacancies or solutes. It gave 0.6 to 1.3 times the measured value, but 3.5 times for one nitride whose perfect crystal is unstable. It put in the right order all ten pairs that differ only in amount, and whose measured values differ by over 20%. None had interstitials or exchanged atoms, and none was of NiAl, TiN, Ru, Mo, Rh or Ir."], "members": [{"member": "3.1 for each 100 of all its sites", "r²SCAN": 21.2, "PBEsol": 21.6, "LDA": 21.1}, {"member": "12.0 for each 100 of all its sites", "r²SCAN": 78.8, "PBEsol": 78.1, "LDA": 77.3}], "agreement": {"margin": 2.0, "all methods": {"on_each_member's_sign": {"agree": 2, "disagree": 0}, "on_each_pair's_order": {"agree": 1, "disagree": 0}}, "PBEsol against r²SCAN": {"on_each_member's_sign": {"agree": 2, "disagree": 0}, "on_each_pair's_order": {"agree": 1, "disagree": 0}, "mean_difference": -0.15, "mean_absolute_difference_as_percent_of_the_mean_size": 1.1, "mean_absolute_difference_in_changes_between_members_as_percent_of_their_mean_size": 1.9}, "LDA against r²SCAN": {"on_each_member's_sign": {"agree": 2, "disagree": 0}, "on_each_pair's_order": {"agree": 1, "disagree": 0}, "mean_difference": -0.8, "mean_absolute_difference_as_percent_of_the_mean_size": 1.6, "mean_absolute_difference_in_changes_between_members_as_percent_of_their_mean_size": 2.4}}}]}